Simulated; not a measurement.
{"film": "amorphous Ga₂O₃", "defect": "one H in an oxygen vacancy", "method": "Plane-wave PAW DFT in VASP 6.6.1, with the potentials In_d, Ga_d_GW, Zn, O and H, at 450 eV, in a periodic amorphous cell of about 72 metal atoms, made self-consistent at the one k-point (¼, ¼, ¼). Each run begins with a rough one in PBEsol, which in a charged cell gives a BRMIX warning, as it starts from neutral atoms. Every run is a single point at a structure that r²SCAN relaxed in our DFT code, in a cell that a learned potential had quenched. A defect's structure is a minimum from a search about one site. It needn't be the lowest there, nor its charge the stable one. The cell has one defect for about 100 O, and a uniform background cancels any charge. Its O are matched to the perfect film's by the least movement, which also names any vacant site, and a distance from the defect is from the nearest of that site and its H. r²SCAN and LAK are meta-GGAs, and HSE06 is a screened hybrid. A shift is a core electron's binding energy, as XPS sees it, less its element's mean in the perfect cell. An initial-state shift has no hole, and is that of the depth of r²SCAN's 1s level, for the metals too. A shift with the hole comes from the cost in total energy of taking an electron from one atom's O 1s, In 3d, Ga 2p or Zn 2p shell and out of the cell, while the valence electrons relax, without spin, and the atoms and the other core electrons are held. That cost less the 1s level's depth is set against its mean over eight O, or two atoms of that metal, drawn at random from the perfect cell, and the difference is added to the initial-state shift. A defect's cell is aligned with the perfect one on the levels of the half of the atoms that lie furthest from the defect. The atoms described are any hydroxyl's O, the nearest metal to any H on metal and, where electrons are trapped, the nearby metal or pair of metals whose spheres gain most s electrons in r²SCAN. Beside an H, those must also match the metals that hold the electrons in our DFT code. If that leaves no O or no metal, the most changed one is added, which is that within 4 Å whose 1s level the defect moves most, up or down. In, Ga and Zn count as bonded to O within 2.65, 2.35 and 2.5 Å, and to H within 2.45, 2.2 and 2.25, and H to O within 1.3.", "film's_making": "The film is modelled by 8 cubic, periodic and stoichiometric cells of 180 atoms, with no surface and no hydrogen of their own. A learned potential cooled each from a melt, at 10 K/ps from 1,900 to 700 K, at no pressure. r²SCAN relaxed the cells to zero pressure, though a cube keeps a shear stress of about 1 GPa, and aged them: it put a vacancy (neutral, and +2) or a proton at each O, or a hydride beside each metal atom, relaxed, undid that and relaxed again, and kept any form that was over 0.04 eV lower with no O–O or metal–metal bond. A wider search can still find lower ones. A sputtered or ALD film isn't made so, and its structure may differ.", "known_errors": "An initial-state shift can have the wrong sign beside a defect: in our first 450 or so defects, r²SCAN's hole added 0.4 to 1.0 eV at a hydroxyl, and took 0.3 to 1.0 eV from a metal with trapped electrons, 0.2 ± 0.1 from a hydride's metal and 0.1 ± 0.2 from an O beside a vacancy. Beside a charged defect that was alone, with no free carriers, the shifts would be roughly 0.2 eV higher for each positive charge and lower for each negative one, which can be 100% of them, and that isn't added. The few drawn atoms leave the zero of the shifts with a hole unsure by about 0.04 eV, or 8% of a shift of 0.5 eV. In five defects' cells, a cutoff of 600 eV or four k-points moved r²SCAN's shifts by at most 0.01 eV, or 2% of their mean size. Between gases, such shifts were within about 5% of those of PySCF with all electrons, though each metal had only two or three gases. No larger cell was tried, and no second code has repeated a film.", "lab_check": "Against hydroxyls' measured O 1s shifts in eight crystalline hydroxides and oxyhydroxides, r²SCAN's were 14% (0.16 eV) off on average, mostly too small, which passes our bar of 25%. LAK's and HSE06's were 12% off. In amorphous InGaZnO₄, ZnGa₂O₄ and ZnAl₂O₄, seven separations of O 1s from a metal's line, less the same in that metal's own oxide, were 92% (0.23 eV) off in r²SCAN, which misses that bar, though the sources themselves scatter by 0.1 to 0.3 eV. The shifts of metal–metal bonds in GaSe and InSe had the right sign and were 33% too small, but are too few for a test. No shift at a vacancy or a hydride was checked.", "series": "XPS shifts: single H atoms in oxygen vacancies in amorphous Ga₂O₃", "cell": {"name": "cell 8, site 83", "atoms_with_no_defect": "Ga72 O108", "side_Å": 12.96, "film's_density_g/cm³": 5.26}, "charge": "−1", "hydrogen_is": "H on metal", "metals_about_the_vacant_site_in_the_perfect_film": "Ga3", "atoms_within_4_Å_of_the_defect_or_described_below,_by_their_numbers_in_this_cell,_xyz_in_Å": "the vacant site: 0.95 1.62 0.83; H 179: 0.00 0.00 0.00; Ga 10: 1.56 2.46 1.74; Ga 55: 1.57 1.80 -0.59; Ga 59: -0.16 -0.09 1.56; O 159: 0.62 1.11 2.82; Ga 62: -0.25 -0.51 -2.24; O 142: 0.52 1.14 -2.03; O 146: -1.91 0.75 1.30; O 81: 1.42 -1.33 1.50; O 110: -2.03 -0.14 -1.62; O 148: 2.91 0.43 -0.51; O 100: 0.48 3.93 2.20; Ga 19: -2.41 1.27 -0.42; O 119: 0.63 -2.06 -1.73; O 162: 3.49 2.53 1.93; O 173: 1.35 3.44 -1.57; O 105: -0.82 -1.65 2.43; Ga 48: 0.32 -2.81 1.34; Ga 23: 3.04 -0.82 0.87; O 77: -1.07 -3.19 0.17; O 93: -1.78 2.76 -1.23; Ga 4: -1.20 4.47 1.55; Ga 67: -0.29 2.96 -2.37; O 161: 3.88 3.47 -0.92; Ga 71: -0.01 1.05 4.55; Ga 5: -0.26 -3.72 -1.45", "about_this_form": ["Its H is bonded as at charge +1, and metals nearby trap the two further electrons. Except in Ga-rich films with no In, such forms nearly always lie over their site's form at +1 in HSE06, even with the Fermi level at the conduction edge."], "atoms": [{"line": "O 1s of atom 81", "is": "the most changed O within 4 Å", "neighbours_(and_how_many_O_each_metal_has)": "Ga at 1.81 Å (4 O), Ga at 1.85 Å (4 O), Ga at 2.01 Å (4 O)", "from_the_defect_Å": 2.46, "in_the_perfect_film": "Ga at 1.85 Å (4 O), Ga at 1.87 Å (5 O), Ga at 1.88 Å (4 O)", "moved_from_there_Å": 0.66, "initial-state_shift_in_r²SCAN_eV": -0.45, "of_which_the_change_from_the_perfect_film_eV": -0.72, "shift_with_the_hole_eV": {"r²SCAN": -0.45, "LAK": -0.44, "HSE06": -0.46}}, {"line": "Ga 2p of atom 59", "is": "the nearest metal to an H on metal", "neighbours": "O at 1.91, 1.91, 1.96 and 2.01 Å; H at 1.57 Å; nearest metal Ga at 2.77 Å", "from_the_defect_Å": 1.57, "in_the_perfect_film": "O at 1.86, 1.87, 1.89, 1.95 and 2.05 Å; nearest metal Ga at 2.89 Å", "moved_from_there_Å": 0.32, "initial-state_shift_in_r²SCAN_eV": -0.18, "of_which_the_change_from_the_perfect_film_eV": -0.26, "shift_with_the_hole_eV": {"r²SCAN": -0.39, "LAK": -0.38, "HSE06": -0.41}}, {"line": "Ga 2p of atom 10", "is": "a metal with a share of the trapped electrons", "neighbours": "O at 1.88, 1.95 and 1.97 Å; nearest metal Ga at 2.42 Å", "from_the_defect_Å": 1.38, "in_the_perfect_film": "O at 1.87, 1.91, 1.95, 1.96 and 2.04 Å; nearest metal Ga at 2.87 Å", "moved_from_there_Å": 0.65, "s_electrons_gained_in_r²SCAN": 0.14, "initial-state_shift_in_r²SCAN_eV": 0.16, "of_which_the_change_from_the_perfect_film_eV": 0.06, "shift_with_the_hole_eV": {"r²SCAN": -0.24, "LAK": -0.26, "HSE06": -0.26}}, {"line": "Ga 2p of atom 55", "is": "a metal with a share of the trapped electrons", "neighbours": "O at 1.90, 1.92 and 1.93 Å; nearest metal Ga at 2.42 Å", "from_the_defect_Å": 1.56, "in_the_perfect_film": "O at 1.82, 1.85, 1.85 and 1.87 Å; nearest metal Ga at 2.82 Å", "moved_from_there_Å": 0.28, "s_electrons_gained_in_r²SCAN": 0.11, "initial-state_shift_in_r²SCAN_eV": -0.05, "of_which_the_change_from_the_perfect_film_eV": 0.06, "shift_with_the_hole_eV": {"r²SCAN": -0.49, "LAK": -0.51, "HSE06": -0.54}}], "other_atoms_within_4_Å": {"columns": "the atom (and its neighbours), its distance from the defect in Å, its initial-state shift in r²SCAN, and the change in that from the perfect film, in eV", "rows": ["O 159 (Ga3) 2.08 0.44 0.31", "Ga 62 (4 O) 2.31 0.10 -0.02", "O 142 (Ga3) 2.38 -0.28 -0.13", "O 146 (Ga3) 2.43 0.07 -0.58", "O 110 (Ga3) 2.60 0.34 -0.12", "O 148 (Ga3) 2.66 0.29 -0.18", "O 100 (Ga3) 2.73 0.13 -0.05", "Ga 19 (4 O) 2.76 0.17 -0.14", "O 119 (Ga3) 2.77 -0.40 -0.02", "O 162 (Ga3) 2.92 -0.17 0.07", "O 173 (Ga3) 3.04 -0.49 -0.35", "O 105 (Ga3) 3.05 0.03 -0.02", "Ga 48 (4 O) 3.13 0.26 0.01", "Ga 23 (4 O) 3.21 -0.25 -0.26", "O 77 (Ga3) 3.37 -0.13 -0.04", "O 93 (Ga3) 3.51 -0.41 -0.04", "Ga 4 (4 O) 3.65 0.08 -0.08", "Ga 67 (5 O) 3.68 -0.46 -0.12", "O 161 (Ga3) 3.88 0.15 -0.12", "Ga 71 (4 O) 3.88 0.47 0.36", "Ga 5 (5 O) 4.00 -0.54 0.01"]}, "initial-state_shifts_in_r²SCAN_of_the_cell's_107_O": {"mean_change_from_the_perfect_film_of_the_14_within_4_Å_eV": -0.14, "greatest_eV": {"here": 0.69, "at_the_same_sites_in_the_perfect_film": 0.71}, "number_over_+0.8_eV": {"here": 0, "at_the_same_sites_in_the_perfect_film": 0}}, "rough_addition_to_the_shifts_beside_the_defect_if_it_were_alone,_with_no_background_or_free_carriers,_as_a_point_charge_in_the_film's_calculated_static_permittivity_eV": -0.23, "mean_seconds_for_one_hole_on_16_vCPUs,_with_the_last_two_starting_from_r²SCAN's_orbitals": {"the start in PBEsol": 323, "r²SCAN": 453, "LAK": 439, "HSE06": 3104}, "run_times": ["r²SCAN ground state, with core levels and field gradients, in VASP, 2 runs (180 atoms): 736 to 837 s each on 16 vCPUs (AMD EPYC).", "single points with a core hole in r²SCAN, then LAK, then HSE06, in VASP, 4 runs (180 atoms): 3,278 to 5,491 s each on 16 vCPUs (AMD EPYC, Intel Xeon).", "LAK ground state, with core levels and field gradients, in VASP (180 atoms): 532 s on 16 vCPUs (AMD EPYC).", "HSE06 ground state, with core levels and field gradients, in VASP (180 atoms): 3,614 s on 16 vCPUs (AMD EPYC)."]}